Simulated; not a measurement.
{"formula": "Y3Fe4GaO12", "space_group": "I-42d", "property": "band gap", "method": {"name": "HSE06, without phonons or spin–orbit coupling", "program": "dft", "known_error": "In our tests on 44 magnetic insulators of 3d metals, HSE06 missed the measured gap, mostly an edge of absorption, by 0.7 eV on average, and was usually too wide."}, "notes": ["Excitations within a partly filled d shell can absorb light far below this gap.", "The remaining notes are on the crystal's structure and ground state.", "r²SCAN+U can choose the wrong magnetic order, or give one to a crystal that really has none."], "structure": {"cell": {"a": 12.371, "c": 12.388}, "sites": [["Y", "8c", 0, 0, 0.2498], ["Y", "8d", 0.1248, 0.25, 0.125], ["Y", "8d", 0.6261, 0.25, 0.125], ["Fe", "4a", 0, 0, 0], ["Fe", "4b", 0, 0, 0.5], ["Fe", "8d", 0.3753, 0.25, 0.125], ["Fe", "16e", -0.0006, 0.2492, 0.8745], ["Ga", "8d", 0.8754, 0.25, 0.125], ["O", "16e", 0.0264, 0.1931, 0.7242], ["O", "16e", 0.0277, 0.6933, 0.0268], ["O", "16e", 0.0565, 0.0998, 0.4014], ["O", "16e", 0.0569, 0.5992, 0.3483], ["O", "16e", 0.1519, 0.2215, 0.932], ["O", "16e", 0.1507, 0.723, 0.818]], "relaxed_in": "r²SCAN+U (U = 2.5 eV on Fe)", "starting_structure": "a calculated one from the Materials Project"}, "values": {"band_gap_eV": 3.66, "gap_type": "direct", "valence_top_at": "Γ", "conduction_bottom_at": "Γ", "least_direct_gap_eV": 3.66, "sizes_of_the_largest_moments_within_atomic_spheres_μB": {"Fe": 4.04}}, "ground_state": {"method": "r²SCAN+U", "program": "dft", "energy_above_hull_meV_per_atom": 0, "band_gap_eV": 2.6, "magnetic_order": "ferrimagnetic"}, "notes_on_the_results": {"notes": ["Both edges belong to the spin of the negative moments."]}, "run_times": {"this_property": ["HSE06 single point (80 atoms, 4 k-points, spin-polarised): 73 s on 32 vCPUs (AMD EPYC)."]}}